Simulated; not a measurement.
{"series": "Core levels after adsorption of compounds of Zn on bare amorphous InGaZnO₄", "what_changes": "the ligands", "about": "These values are gathered from the members' own records, and the series may have further members that aren't given here. A pair of members is compared in the methods that have both. The methods disagree on it if two put it in opposite orders, each by more than any stated margin, and it's otherwise too close to tell if one is within that margin. Signs are counted likewise. A percentage is null where the mean size is within the margin. Agreement between methods doesn't show that they're right.", "quantities": [{"quantity": "Zn 2p3/2 binding energy from the clean face's vacuum level, in eV", "methods_and_checks": ["Plane-wave PAW DFT in VASP 6.6.1, as the difference of total energies with and without a core hole, corrected on a surface for the hole's periodic images. Each functional takes the same structure, which r²SCAN+rVV10 in our DFT code relaxed, mostly from a learned potential's proposal. Each element's binding energies are tied to one measured line, so the functionals' agreement on their size shows little, and it's their changes between members that test them. The runs have a frozen core, and on our test molecules r²SCAN's 2p shifts of Al, Si, P and S were on average 6 to 7% larger than all-electron PySCF's, by up to 0.6 eV, and some metals' were off by as large a share or more. A small shift whose initial- and final-state parts nearly cancel can be off by a larger one. A member with unlike atoms of an element gives the sort that its note names. Unless the quantity names an element, that atom can be of another element from one member to the next, as the one that binds comes first. Outside metals each face has its own zero, its vacuum level, so a change of binding energy between faces includes that of their potentials, and spectra wouldn't show it as it stands. Members can differ in their site and coverage, and their own records have the known errors."], "members": [{"member": "ZnCl2", "note": "2p3/2 of Zn in ZnCl2, bonded to 2 Cl, and to 2 O of the surface; its sort is unchecked against measurements", "r²SCAN": 1028.38, "HSE06": 1028.52, "PBEsol": 1028.18}, {"member": "ZnMe2", "note": "2p3/2 of Zn in ZnMe2, bonded to 2 C, and to O and Zn of the surface; its sort is unchecked against measurements", "r²SCAN": 1028.05, "HSE06": 1028.13, "PBEsol": 1027.91}, {"member": "ZnEt2", "note": "2p3/2 of Zn in ZnEt2, bonded to 2 C, and to O and Zn of the surface; its sort is unchecked against measurements", "r²SCAN": 1027.97, "HSE06": 1028.04, "PBEsol": 1027.81}], "agreement": {"margin": 0.1, "all methods": {"on_each_member's_sign": {"agree": 3, "disagree": 0}, "on_each_pair's_order": {"agree": 2, "disagree": 0, "too_close_to_tell": 1}}, "HSE06 against r²SCAN": {"on_each_member's_sign": {"agree": 3, "disagree": 0}, "on_each_pair's_order": {"agree": 2, "disagree": 0, "too_close_to_tell": 1}, "mean_difference": 0.0967, "mean_absolute_difference_as_percent_of_the_mean_size": 0.0, "mean_absolute_difference_in_changes_between_members_as_percent_of_their_mean_size": 17.1}, "PBEsol against r²SCAN": {"on_each_member's_sign": {"agree": 3, "disagree": 0}, "on_each_pair's_order": {"agree": 2, "disagree": 0, "too_close_to_tell": 1}, "mean_difference": -0.167, "mean_absolute_difference_as_percent_of_the_mean_size": 0.0, "mean_absolute_difference_in_changes_between_members_as_percent_of_their_mean_size": 14.6}}}, {"quantity": "shift of the named atom's line from the free molecule's, in eV", "methods_and_checks": ["Plane-wave PAW DFT in VASP 6.6.1, as the difference of total energies with and without a core hole, corrected on a surface for the hole's periodic images. Each functional takes the same structure, which r²SCAN+rVV10 in our DFT code relaxed, mostly from a learned potential's proposal. Each element's binding energies are tied to one measured line, so the functionals' agreement on their size shows little, and it's their changes between members that test them. The runs have a frozen core, and on our test molecules r²SCAN's 2p shifts of Al, Si, P and S were on average 6 to 7% larger than all-electron PySCF's, by up to 0.6 eV, and some metals' were off by as large a share or more. A small shift whose initial- and final-state parts nearly cancel can be off by a larger one. A member with unlike atoms of an element gives the sort that its note names. Unless the quantity names an element, that atom can be of another element from one member to the next, as the one that binds comes first. Outside metals each face has its own zero, its vacuum level, so a change of binding energy between faces includes that of their potentials, and spectra wouldn't show it as it stands. Members can differ in their site and coverage, and their own records have the known errors."], "members": [{"member": "ZnCl2", "note": "2p3/2 of Zn in ZnCl2, bonded to 2 Cl, and to 2 O of the surface; counted from free ZnCl2's Zn bonded to 2 Cl; its sort is unchecked against measurements", "r²SCAN": -2.36, "HSE06": -2.3, "PBEsol": -2.47}, {"member": "ZnMe2", "note": "2p3/2 of Zn in ZnMe2, bonded to 2 C, and to O and Zn of the surface; counted from free ZnMe2's Zn bonded to 2 C; its sort is unchecked against measurements", "r²SCAN": -0.63, "HSE06": -0.56, "PBEsol": -0.74}, {"member": "ZnEt2", "note": "2p3/2 of Zn in ZnEt2, bonded to 2 C, and to O and Zn of the surface; counted from free ZnEt2's Zn bonded to 2 C; its sort is unchecked against measurements", "r²SCAN": -0.45, "HSE06": -0.37, "PBEsol": -0.55}], "agreement": {"margin": 0.1, "all methods": {"on_each_member's_sign": {"agree": 3, "disagree": 0}, "on_each_pair's_order": {"agree": 3, "disagree": 0}}, "HSE06 against r²SCAN": {"on_each_member's_sign": {"agree": 3, "disagree": 0}, "on_each_pair's_order": {"agree": 3, "disagree": 0}, "mean_difference": 0.07, "mean_absolute_difference_as_percent_of_the_mean_size": 6.1, "mean_absolute_difference_in_changes_between_members_as_percent_of_their_mean_size": 1.0}, "PBEsol against r²SCAN": {"on_each_member's_sign": {"agree": 3, "disagree": 0}, "on_each_pair's_order": {"agree": 3, "disagree": 0}, "mean_difference": -0.107, "mean_absolute_difference_as_percent_of_the_mean_size": 9.3, "mean_absolute_difference_in_changes_between_members_as_percent_of_their_mean_size": 0.5}}}, {"quantity": "shift from the substrate's own line, of a surface atom that the species has changed, in eV", "methods_and_checks": ["Plane-wave PAW DFT in VASP 6.6.1, as the difference of total energies with and without a core hole, corrected on a surface for the hole's periodic images. Each functional takes the same structure, which r²SCAN+rVV10 in our DFT code relaxed, mostly from a learned potential's proposal. Each element's binding energies are tied to one measured line, so the functionals' agreement on their size shows little, and it's their changes between members that test them. The runs have a frozen core, and on our test molecules r²SCAN's 2p shifts of Al, Si, P and S were on average 6 to 7% larger than all-electron PySCF's, by up to 0.6 eV, and some metals' were off by as large a share or more. A small shift whose initial- and final-state parts nearly cancel can be off by a larger one. A member with unlike atoms of an element gives the sort that its note names. Unless the quantity names an element, that atom can be of another element from one member to the next, as the one that binds comes first. Outside metals each face has its own zero, its vacuum level, so a change of binding energy between faces includes that of their potentials, and spectra wouldn't show it as it stands. Members can differ in their site and coverage, and their own records have the known errors."], "members": [{"member": "ZnCl2", "note": "2p3/2 of surface Zn bonded to 3 O, and to Cl of the species; its sort is unchecked against measurements", "r²SCAN": 0.65, "HSE06": 0.66, "PBEsol": 0.63}, {"member": "ZnMe2", "note": "2p3/2 of surface Zn bonded to 3 O, and to C and Zn of the species; its sort is unchecked against measurements", "r²SCAN": 0.33, "HSE06": 0.31, "PBEsol": 0.36}, {"member": "ZnEt2", "note": "2p3/2 of surface Zn bonded to 3 O, and to C and Zn of the species; its sort is unchecked against measurements", "r²SCAN": 0.23, "HSE06": 0.21, "PBEsol": 0.25}], "agreement": {"margin": 0.1, "all methods": {"on_each_member's_sign": {"agree": 3, "disagree": 0}, "on_each_pair's_order": {"agree": 2, "disagree": 0, "too_close_to_tell": 1}}, "HSE06 against r²SCAN": {"on_each_member's_sign": {"agree": 3, "disagree": 0}, "on_each_pair's_order": {"agree": 2, "disagree": 0, "too_close_to_tell": 1}, "mean_difference": -0.01, "mean_absolute_difference_as_percent_of_the_mean_size": 4.1, "mean_absolute_difference_in_changes_between_members_as_percent_of_their_mean_size": 7.1}, "PBEsol against r²SCAN": {"on_each_member's_sign": {"agree": 3, "disagree": 0}, "on_each_pair's_order": {"agree": 2, "disagree": 0, "too_close_to_tell": 1}, "mean_difference": 0.01, "mean_absolute_difference_as_percent_of_the_mean_size": 5.8, "mean_absolute_difference_in_changes_between_members_as_percent_of_their_mean_size": 11.9}}}, {"quantity": "C 1s binding energy from the clean face's vacuum level, in eV", "methods_and_checks": ["Plane-wave PAW DFT in VASP 6.6.1, as the difference of total energies with and without a core hole, corrected on a surface for the hole's periodic images. Each functional takes the same structure, which r²SCAN+rVV10 in our DFT code relaxed, mostly from a learned potential's proposal. Each element's binding energies are tied to one measured line, so the functionals' agreement on their size shows little, and it's their changes between members that test them. The runs have a frozen core, and on our test molecules r²SCAN's 2p shifts of Al, Si, P and S were on average 6 to 7% larger than all-electron PySCF's, by up to 0.6 eV, and some metals' were off by as large a share or more. A small shift whose initial- and final-state parts nearly cancel can be off by a larger one. A member with unlike atoms of an element gives the sort that its note names. Unless the quantity names an element, that atom can be of another element from one member to the next, as the one that binds comes first. Outside metals each face has its own zero, its vacuum level, so a change of binding energy between faces includes that of their potentials, and spectra wouldn't show it as it stands. Members can differ in their site and coverage, and their own records have the known errors."], "members": [{"member": "ZnMe2", "note": "1s of C in ZnMe2, bonded to 3 H and Zn, and to Zn of the surface; its sort is unchecked against measurements", "r²SCAN": 290.24, "HSE06": 290.33, "PBEsol": 290.25}, {"member": "ZnEt2", "note": "1s of C in ZnEt2, bonded to 2 H, C and Zn, and to Zn of the surface; its sort is unchecked against measurements", "r²SCAN": 290.28, "HSE06": 290.39, "PBEsol": 290.34}], "agreement": {"margin": 0.1, "all methods": {"on_each_member's_sign": {"agree": 2, "disagree": 0}, "on_each_pair's_order": {"agree": 0, "disagree": 0, "too_close_to_tell": 1}}, "HSE06 against r²SCAN": {"on_each_member's_sign": {"agree": 2, "disagree": 0}, "on_each_pair's_order": {"agree": 0, "disagree": 0, "too_close_to_tell": 1}, "mean_difference": 0.1, "mean_absolute_difference_as_percent_of_the_mean_size": 0.0, "mean_absolute_difference_in_changes_between_members_as_percent_of_their_mean_size": null}, "PBEsol against r²SCAN": {"on_each_member's_sign": {"agree": 2, "disagree": 0}, "on_each_pair's_order": {"agree": 0, "disagree": 0, "too_close_to_tell": 1}, "mean_difference": 0.035, "mean_absolute_difference_as_percent_of_the_mean_size": 0.0, "mean_absolute_difference_in_changes_between_members_as_percent_of_their_mean_size": null}}}]}